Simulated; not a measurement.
{"formula": "Cu2SnSeS2", "space_group": "Cmc2_1", "property": "lattice thermal conductivity", "of": {"temperature_K": 600}, "method": {"name": "the phonons' Boltzmann equation with three-phonon, four-phonon and isotope scattering but none by electrons, and wave-like tunnelling between branches, on forces from r²SCAN", "program": "The DFT code, phono3py 4.13 and FourPhonon 1.3, with our own scripts for the force constants", "known_error": "In our tests near 300 K, some in PBEsol, crystals that were too anharmonic for this method or had imaginary modes came out at 0.3 to 4 times the measured value."}, "notes": ["Se and S are ordered here on sites with like surroundings, over which a real sample may mix them at random. The conductivity is the ordered model's. Scattering by disorder is left out, so the disordered alloy's may be several times lower, above all where it mixes unlike masses.", "In r²SCAN the crystal has no gap, or one of under 0.1 eV. Heat that electrons carry, which is most of a good metal's, is left out, and so is their scattering of phonons. In our test, InAs, InSb and black phosphorus, whose calculated gaps are under 0.1 eV, came within 13% of their measured conductivities. Cu, TiC and θ-TaN came within 15% of the lattice's part in published calculations that have that scattering, but W was 4 times as high. Al was about 2 to 3.5 times as high as published even without it. TiN, HfN, TaC and NbC, which were checked for their high values, were 4 to 9 times as high as published lattice parts.", "The supercells' electrons are smeared by 0.2 eV, which weakens any anomaly that comes from the Fermi surface.", "Wavevectors q are in the reciprocal axes of the conventional cell.", "The values leave out spin–orbit coupling.", "The remaining notes are on the crystal's structure and ground state.", "r²SCAN puts Cu's and Ag's filled d levels too high, so such a compound's gap is typically 0.6 to 1.1 eV too narrow, and can close."], "caution": "Some of these results are doubtful; see the notes after them.", "values": {"conductivity_W_per_m_K": null}, "structure": {"cell": {"a": 11.633, "b": 6.73, "c": 6.45}, "sites": [["Cu", "8b", 0.1802, 0.1549, 0], ["Sn", "4a", 0, 0.3101, 0.4665], ["Se", "4a", 0, 0.3096, 0.8744], ["S", "8b", 0.1775, 0.1559, 0.3555]], "relaxed_in": "r²SCAN", "starting_structure": "a calculated one from the Alexandria database"}, "ground_state": {"method": "r²SCAN", "program": "dft", "energy_above_hull_meV_per_atom": 31, "magnetic_order": "none"}, "notes_on_the_results": {"notes": ["The conductivity isn't settled, since in displacements as large as thermal motion's at 600 K the cubic forces are 34.2% of the harmonic ones, and we trust force constants of the lattice at rest only up to 30%. The fitted force constants give no imaginary phonon.", "Its phonons' widths are on average 9.2% of their frequencies, where we trust this perturbation theory only up to 8%. Without four-phonon scattering, whose calculated rates are unsure once they are so high, the mean width would be 3.4%. The solution itself came to 2.18 W/(m K), as a mean over directions. That and the figures below may be far off, and count as no values. In our tests, crystals that were too anharmonic mostly came out at 0.4 to 0.9 times their measured conductivities, but CuI at 4 times. The force constants were fitted to the forces in 118 randomly displaced supercells, without the long-range forces of Born charges, which need a gap.", "By direction, the solution came to 2.01 W/(m K) along a, 2.16 along b and 2.37 along c.", "The heat capacity is 1.93 MJ/(m³ K). In displacements as large as classical thermal motion's, the cubic forces are 34% of the harmonic ones. The strongest bonds set that figure, which says little of a loosely held atom. Over all the modes, most of which carry little heat, the phonons' widths are on average 9.2% of their frequencies, and would be 3.4% without four-phonon scattering. Four-phonon collisions make 29% of the scattering of those that carry the heat.", "Half of the heat is carried by phonons below 30 cm⁻¹, and nine tenths below 58, in a spectrum that reaches 353 and whose widest gap runs from 204 to 249. Half is carried by free paths of over 58 nm, in modes that hold 0.34% of the heat capacity. Half is carried by phonons that are faster than 2.1 km/s, and half by those that live longer than 26 ps. These medians follow whichever modes still carry the heat, so more scattering can raise them.", "By frequency, 19% of the heat is carried below 20 cm⁻¹, and from there, in steps of 10 cm⁻¹, the shares are 30, 19, 14, 9, 3 and 2%, with 4% above 80. By branch, counted from the lowest at each wavevector, the first 6 carry 30, 35, 23, 3, 2 and 1%, and the other 30 together 6%.", "These are the 8 modes with the largest shares of the heat on this mesh of 810 wavevectors, each with its number of equivalent wavevectors, its frequency, speed and lifetime, and their joint share: branch 3 at q = (0, 0, 1/9), ×2, 29 cm⁻¹, 4.9 km/s, 56 ps, 5.2%; branch 3 at q = (0, 1/9, 0), ×2, 25 cm⁻¹, 4.5 km/s, 53 ps, 3.8%; branch 3 at q = (0, 1/9, 1/9), ×4, 35 cm⁻¹, 4.3 km/s, 31 ps, 3.7%; branch 2 at q = (1/5, 1/9, 1/9), ×8, 25 cm⁻¹, 2.4 km/s, 39 ps, 2.7%; branch 2 at q = (0, 1/9, 1/9), ×4, 20 cm⁻¹, 2.5 km/s, 66 ps, 2.6%; branch 1 at q = (1/5, 1/9, 1/9), ×8, 21 cm⁻¹, 2.1 km/s, 47 ps, 2.5%; branch 2 at q = (0, 1/9, 0), ×2, 12 cm⁻¹, 2.1 km/s, 150 ps, 2.3%; branch 2 at q = (1/5, 0, 0), ×2, 13 cm⁻¹, 2.2 km/s, 130 ps, 2.3%. The modes nearest Γ also stand for the longer waves that the mesh misses, so their shares, and those of the lowest frequencies, depend on the mesh. The four-phonon rates are sampled at random, so the lifetime and share of a mode that is scattered mostly that way can be far off.", "It would be 44% higher without four-phonon scattering, the same with one isotope of each element, and the same by relaxation times, which treat every collision as resisting the flow. Tunnelling between modes gives 8% of it, or 0.17 W/(m K), which is left out of the shares of the heat above. Our own correction for the longest sound waves, which phono3py's mesh samples poorly, gives 16% of the conductivity. In grains of 100 nm, whose walls scatter every phonon, it is 1.33 W/(m K), or 61% as much. That includes 0.18 W/(m K) of tunnelling, which was calculated again with the walls' scattering added to the modes' widths. Of the heat in those grains, tunnelling aside, half is carried below 39 cm⁻¹ and nine tenths below 69, and the lowest three branches carry 80%. With tunnelling, the conductivity within such a grain is 1.31 W/(m K) along a, 1.28 along b and 1.41 along c. Tunnelling isn't calculated again for the mean values without four-phonon scattering and with one isotope of each element, but is held at 0.17 W/(m K).", "By the fitted force constants, the lowest optical mode at Γ is 47 cm⁻¹, moving the atoms mostly along a, with 41% of its kinetic energy on Cu, 28% on Sn, 19% on Se and 12% on S; and the lowest mode of the waves that double the cell, at q = (0, 0, 1/2), is 41 cm⁻¹, moving the atoms mostly along a, with 40% of its kinetic energy on Cu, 27% on Sn, 20% on Se and 14% on S. A mode can be low because its atoms are heavy, so these shares needn't show which atom is held most loosely.", "At 600 K its phonons are strongly damped. Heat then also shifts their frequencies, which is left out, and can change the value by a third or more.", "A separate calculation of its harmonic spectrum, by frozen waves, found no imaginary mode at its own wavevectors."]}, "run_times": {"this_property": ["Drawing of randomly displaced supercells: 1 s on 4 vCPUs (AMD EPYC).", "r²SCAN single point, 122 runs: from 20 s (36 atoms, 24 k-points) to 2.8 min (60 atoms, 50 k-points) on 16 vCPUs (AMD EPYC), summing to 93 min.", "phono3py and FourPhonon, phonon Boltzmann transport with three-phonon scattering and randomly sampled four-phonon processes, after a fit of force constants to given forces (12 atoms, 810 three-phonon q-points): 4.3 min on 16 vCPUs (AMD EPYC).", "Together these used 26 vCPU-hours."]}}